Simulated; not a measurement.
{"material": "amorphous Si₃N₄", "defect": "As in place of N", "method": "These results are calculated by density functional theory, in the hybrid HSE06 unless a key names another functional. The film is modelled by 6 periodic cells, with no surface, which were chosen from 32 for a low energy, a wide gap and few dangling bonds. First learned NEP potentials quenched them from the melt at about 20 K/ps and a chosen density, with springs against gas molecules, and the learned PET-MAD-S 1.6 annealed those. r²SCAN then aged each by keeping whichever of over 100 local disturbances lowered it, and r²SCAN+rVV10 relaxed it to zero stress. Plain r²SCAN then relaxed its atoms once more. Each site is a random N atom of a cell. The film only relaxes about the defect, and isn't melted or annealed with it, so an impurity that was there during growth may be bonded otherwise. Our plane-wave PAW DFT code relaxed each charge at fixed volume and spin, first in r²SCAN (500 eV) from distorted starts and from the neighbouring charges' structures, and then in HSE06 (450 eV) from the best of those, at Γ. Spin–orbit coupling and zero-point motion are left out. Charged cells have Kumagai and Oba's correction, and vertical levels that of Gake et al., both in our own code, with the film's dielectric constants from perturbation theory in r²SCAN, at Γ in one to three of its cells.", "known_error": "In our tests, mostly on vacancies, H and main-group guests in oxides and nitrides, a site's thermodynamic level in HSE06 moved by 0.05 eV in VASP at the same structures (root mean square), by 0.2 in a cell four times as large, and by 0.2 with 60% more starts, which moved a mean of six sites by 0.1. Most hardly moved, and a few by 1 eV or more. Those starts moved HSE06's vertical levels by 0.4 eV, and formation energies in both HSE06 and r²SCAN by 0.2, apart from two sites in Si₃N₄. Where we compared them, HSE06's gaps of such cells lay from about 1.5 eV under measured ones (SiO₂ and AlN) to about 1 over (Nb₂O₅), so whether a level near an edge is in a real film's gap isn't settled.", "check_against_measurements": "We found no measured level of an identified defect in an amorphous nitride. In HSE06, eleven vertical levels in amorphous oxides were 0.9 eV from measured absorption, photoemission and detrapping energies (root mean square), which misses our bar of 0.6, though an absorption also has the attraction that these leave out. The error in a change was 1.2 eV, against 2.1 for predicting none. HSE06's thermodynamic levels in two silicate glasses failed against redox potentials in melts: under 80% of pairs were in order, and changes were worse than predicting none. A melt compensates each charge and these cells don't, and the errors follow the defect's charge, by about 1 eV for each unit.", "warnings": ["Some of these results are doubtful; see the notes after them."], "definitions": "A level is the Fermi level at which two relaxed charges are equal in energy, whatever barrier lies between them. A vertical level keeps the atoms of its first charge, and has no attraction between electron and hole. Each method's edges are its own highest filled and lowest empty levels of the same cell with nothing added. They can be tail states, and they and the film's own traps can lie on the miscoordinated atoms that a fast quench leaves. U is the level at which a charge gains an electron less that at which it loses one. It is given only at sites where every carrier is on or beside the defect, so its mean needn't be the difference of the mean levels. A carrier counts as spread if under about half of it lies in a sphere of 15 atoms' volume. So small a cell can't hold a shallow, hydrogen-like state. A state with no unpaired electron is spin-restricted. Each method has its own state of each charge, which is the lowest that it found, except that one with a spread carrier has to be 0.7 eV lower to count, and one with a carrier trapped elsewhere 0.5 eV. Charges that weren't tried can be lower, as the film itself can trap further carriers. A bond is any contact within 0.45 Å of the covalent radii's sum that no third atom bridges at over 80°. Formation energies have the Fermi level at the method's own valence edge, and exchange atoms with black As and N₂ molecules. They leave out what the glass itself gained, where undoing the defect shows a gain. An atom's spin or share is that in its Voronoi cell.", "charges_tried": ["+1", "0", "−1"], "site": "3 of 6", "place_angstrom": [7.39, 10.55, 0.2], "bonds_of_the_N_that_was_there_in_r2scan": "Si at 1.71, Si at 1.74, Si at 1.87 Å", "the_host_cells_atoms_by_number_of_bonds_in_r2scan": {"N": {"2": 2, "3": 58, "4": 4}, "Si": {"4": 46, "5": 2}}, "structure_before_relaxing_made_from_the_r2scan_host": {"lattice_angstrom": [[10.363, -0.041, -0.136], [-0.044, 10.863, -0.003], [-0.137, -0.004, 10.615]], "positions_angstrom": {"N1": [3.04, 2.51, 8.43], "N2": [-0.09, 9.05, 1.24], "N3": [1.96, 9.87, 6.26], "N4": [-0.07, 11.38, 4.75], "N5": [0.28, 3.41, 8.57], "N6": [6.81, 1.57, 6.49], "N7": [0.49, 6.35, 8.91], "N8": [5.92, 7.85, 3.99], "N9": [4.31, 0.57, 6.84], "N10": [3.05, 3.86, 4.14], "N11": [4.93, 1.54, 4.39], "N12": [10.06, 4.34, 0.41], "N13": [9.51, 6.53, 1.94], "N14": [2.11, 1.58, 4.83], "N15": [7.26, 5.48, 0.38], "N16": [8.99, 7.84, 4.51], "N17": [4.69, 0.67, 9.92], "N18": [4.78, 9.0, 10.05], "N19": [0.64, 0.8, 7.42], "N20": [9.69, 5.72, 6.24], "N21": [2.15, 7.24, 5.91], "N22": [6.83, 2.34, 9.8], "N23": [4.6, 6.34, 0.4], "N24": [0.63, 3.12, 2.92], "N25": [9.13, 1.8, 0.97], "N26": [2.05, 4.66, 6.71], "N27": [8.69, 7.51, 9.84], "N28": [7.23, 5.23, 6.66], "N29": [8.1, 3.93, 2.38], "N30": [4.66, 8.51, 6.81], "N31": [4.69, 3.41, 6.43], "N32": [3.4, 6.92, 8.5], "N33": [0.88, 5.75, 4.14], "N34": [4.54, 5.79, 5.53], "N35": [4.69, 3.61, 0.44], "N36": [1.81, 2.39, 0.62], "N37": [10.05, 8.76, 7.19], "N38": [7.55, 8.2, 1.79], "N39": [2.55, 10.18, 0.77], "N40": [6.65, 3.65, 4.76], "N41": [8.69, -0.62, 2.88], "N42": [6.31, 1.79, 1.8], "N43": [3.6, 1.41, 2.37], "N44": [8.1, 1.71, 3.92], "N45": [7.56, 7.81, 6.54], "N46": [8.73, 0.95, 8.56], "N47": [0.87, 8.62, 3.64], "N48": [9.04, 2.95, 6.47], "N49": [3.75, 7.38, 2.89], "N50": [0.96, 0.48, 2.42], "N51": [7.62, 5.99, 4.08], "N52": [3.59, 9.48, 4.52], "N53": [2.67, 10.45, 8.66], "N54": [5.63, 10.14, 2.57], "N55": [8.56, 5.0, 8.76], "N56": [6.17, 7.05, 8.76], "N57": [2.23, 7.42, 0.35], "N58": [5.56, 5.2, 2.7], "N59": [2.22, 4.71, 9.71], "N60": [8.18, 10.38, 5.86], "N61": [0.71, 9.08, 9.41], "N62": [2.53, 4.99, 1.76], "N63": [6.62, 9.94, 8.14], "Si64": [9.86, 1.98, 7.73], "Si65": [3.51, 10.14, 10.1], "Si66": [7.54, 6.21, 9.46], "Si67": [3.42, 2.16, 3.93], "Si68": [7.61, 0.29, 7.33], "Si69": [-0.07, 7.1, 3.56], "Si70": [3.61, 1.02, 8.36], "Si71": [1.25, 0.56, 5.87], "Si72": [4.93, 6.43, 3.76], "Si73": [6.28, 8.32, 7.52], "Si74": [5.98, 10.22, 9.72], "Si75": [1.0, 5.84, 5.91], "Si76": [5.22, 0.94, 2.8], "Si77": [3.81, 9.92, 6.21], "Si78": [7.52, 7.58, 3.44], "Si79": [2.05, 8.69, 4.9], "Si80": [8.7, 0.21, 4.36], "Si81": [7.75, 2.52, 5.39], "Si82": [1.98, 3.71, 8.28], "Si83": [2.07, 6.41, 9.5], "Si84": [8.74, 4.54, 7.14], "Si85": [10.15, 4.77, 9.37], "Si86": [2.92, 3.82, 0.46], "Si87": [9.01, 7.86, 0.9], "Si88": [2.27, 0.89, 1.43], "Si89": [0.0, 9.91, 2.71], "Si90": [6.99, 4.6, 3.44], "Si91": [5.61, 5.08, 0.93], "Si92": [0.8, 1.6, 3.7], "Si93": [5.21, 1.77, 6.05], "Si94": [1.71, 4.5, 3.22], "Si95": [7.26, 9.9, 1.81], "Si96": [1.07, 9.98, 7.97], "Si97": [3.63, 7.11, 6.8], "Si98": [0.2, 2.86, 1.2], "Si99": [5.88, 4.57, 6.0], "Si100": [3.42, 4.32, 5.73], "Si101": [7.94, 2.22, 2.23], "Si102": [5.66, 2.2, 0.15], "Si103": [3.22, 6.58, 1.46], "Si104": [8.75, 5.05, 1.27], "Si105": [8.83, 8.81, 6.04], "Si106": [4.71, 7.31, 9.63], "Si107": [1.38, 8.93, 0.37], "Si108": [10.0, 7.84, 8.69], "Si109": [8.15, 6.4, 5.68], "Si110": [8.03, 1.26, 10.16], "Si111": [4.7, 8.87, 3.36], "As112": [7.39, 10.55, 0.2]}}, "gap_in_hse06_ev": 4.19, "gap_in_r2scan_ev": 3.3, "levels": [{"charges": "+1/0", "above_valence_edge_in_hse06_ev": 0.57, "below_conduction_edge_in_hse06_ev": 3.61, "above_valence_edge_in_r2scan_ev": 0.08}, {"charges": "0/−1", "above_valence_edge_in_hse06_ev": 3.17, "below_conduction_edge_in_hse06_ev": 1.02, "above_valence_edge_in_r2scan_ev": 2.49, "notes_on_hse06": ["Here a carrier lies mainly on the film's atoms beyond the defect's first neighbours at charge −1, in a trap that the film has anyway or that the defect made."]}], "vertical_levels": [{"from_charge": "+1", "to_charge": "0", "above_valence_edge_in_hse06_ev": 1.26, "below_conduction_edge_in_hse06_ev": 2.93}, {"from_charge": "0", "to_charge": "+1", "above_valence_edge_in_hse06_ev": -0.05, "below_conduction_edge_in_hse06_ev": 4.23, "notes_on_hse06": ["Here it lies within the valence band."]}], "states_in_hse06": [{"charge": "+1", "unpaired_electrons": 1, "carriers": "on or beside the defect", "lowest_of_the_charges_tried_at_fermi_levels": "below 0.57 eV", "formation_energy_in_r2scan_ev": 3.89, "correction_included_in_hse06_ev": 0.39, "bonds_of_the_added_As": "Si at 2.22, Si at 2.24, Si at 2.32 Å", "atoms_with_most_spin": [{"atom": "As112", "spin": 0.48}, {"atom": "N22", "spin": 0.16, "from_the_added_atom_angstrom": 3.3, "bonds": "Si at 1.63, Si at 1.64 Å"}, {"atom": "N27", "spin": 0.1, "from_the_added_atom_angstrom": 3.0, "bonds": "Si at 1.74, Si at 1.78, Si at 1.80 Å"}], "unpaired_electrons_tried_in_either_method": [1], "starts": {"HSE06": 1, "r²SCAN": 10}, "largest_force_ev_per_angstrom": 0.024, "relaxed_positions_of_atoms_that_moved_over_0.15_angstrom": {"N18": [4.67, 9.0, 9.94], "N38": [7.55, 8.08, 1.91], "N41": [8.73, -0.72, 3.02], "N42": [6.33, 1.66, 1.71], "N46": [8.72, 1.12, 8.41], "N63": [6.55, 9.98, 7.99], "Si64": [9.91, 2.05, 7.59], "Si74": [5.82, 10.22, 9.53], "Si95": [7.25, 9.75, 2.09], "Si110": [8.15, 1.63, 9.96], "As112": [7.88, 10.3, 0.01]}}, {"charge": "0", "unpaired_electrons": 0, "lowest_of_the_charges_tried_at_fermi_levels": "above 0.57 eV and below 3.17 eV", "formation_energy_in_r2scan_ev": 3.98, "bonds_of_the_added_As": "Si at 2.19, Si at 2.22, Si at 2.28 Å", "unpaired_electrons_tried_in_either_method": [0], "starts": {"HSE06": 1, "r²SCAN": 7}, "largest_force_ev_per_angstrom": 0.038, "relaxed_positions_of_atoms_that_moved_over_0.15_angstrom": {"N22": [6.78, 2.52, 9.79], "N38": [7.55, 8.11, 1.91], "N41": [8.74, -0.72, 3.02], "N46": [8.69, 1.12, 8.43], "N63": [6.52, 9.99, 7.97], "Si74": [5.86, 10.2, 9.56], "Si95": [7.26, 9.8, 2.04], "Si110": [8.08, 1.55, 10.02], "As112": [7.93, 10.22, -0.03]}}, {"charge": "−1", "unpaired_electrons": 1, "carriers": "some trapped elsewhere in the film", "lowest_of_the_charges_tried_at_fermi_levels": "above 3.17 eV", "formation_energy_in_r2scan_ev": 6.47, "correction_included_in_hse06_ev": 0.03, "bonds_of_the_added_As": "Si at 2.19, Si at 2.22, Si at 2.27 Å", "atoms_with_most_spin": [{"atom": "Si97", "spin": 0.54, "from_the_added_atom_angstrom": 6.4, "bonds": "N at 1.72, N at 1.77, N at 1.78 Å"}, {"atom": "N34", "spin": 0.12, "from_the_added_atom_angstrom": 7.7, "bonds": "Si at 1.72, Si at 1.75, Si at 1.78 Å"}], "other_minima": [{"uncorrected_energy_over_this_in_hse06_ev": 0.86, "unpaired_electrons": 1}], "unpaired_electrons_tried_in_either_method": [1], "starts": {"HSE06": 3, "r²SCAN": 13}, "largest_force_ev_per_angstrom": 0.047, "relaxed_positions_of_atoms_that_moved_over_0.15_angstrom": {"N22": [6.8, 2.53, 9.79], "N32": [3.24, 7.17, 8.71], "N34": [4.69, 5.62, 5.22], "N41": [8.73, -0.75, 3.02], "N46": [8.69, 1.13, 8.41], "N57": [2.14, 7.4, 0.49], "N63": [6.52, 9.99, 7.97], "Si74": [5.87, 10.24, 9.56], "Si95": [7.25, 9.8, 2.04], "Si97": [3.54, 7.08, 7.02], "Si110": [8.09, 1.56, 10.0], "As112": [7.94, 10.24, -0.03]}}], "notes_on_the_results": {"warnings": ["In Si₃N₄, in both HSE06 and r²SCAN, a longer search lowered a few sites of defects in place of N by 2 eV or more, as the network rebonded about them, so these formation energies are the least settled."]}}